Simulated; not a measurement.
{"series": "A molecule breaks one of a surface atom's bonds (the etchant: F₂; the proton's relay: none; the surface: Si(100)-(2×1), with one H on each dimer atom; the site: 1; the bond: to *SiH (a dimer bond); the atom's end groups: H; the atom's bonds to the solid: 3)", "what_changes": "the reacting element", "about": "These values are gathered from the members' own records, and the series may have further members that aren't given here. A pair of members is compared in the methods that have both. The methods disagree on it if two put it in opposite orders, each by more than any stated margin, and it's otherwise too close to tell if one is within that margin. Signs are counted likewise. A percentage is null where the mean size is within the margin. Agreement between methods doesn't show that they're right.", "quantities": [{"quantity": "the reaction energy, in eV", "methods_and_checks": [{"for": ["C"], "about": "Plane-wave PAW DFT on slabs in VASP 6.6.1, with no zero-point terms. A learned potential proposed the structures, r²SCAN+rVV10 converged them, and any other method is a single point on those. Where 17 saddles from the same search were set against experiments, mostly for small molecules on silicon and metals, r²SCAN+rVV10's energy from the gas was off by 0.38 eV on average (70% of their mean size), and too low in 16. Against seven measured activation energies of eliminations from silanes, halodisilanes and germanes in the gas, r²SCAN+rVV10 with zero-point terms was off by 0.18 eV on average (8%), and missed our mark on the changes between like reactions (0.28 eV off, or about 100% of their mean size). On those molecules ωB97M-V (7%) and CCSD(T) (5%) met our marks. The highest step of one atom's removal didn't predict the measured activation energies of eight whole etches of Si and SiO₂, and missed our mark. Three of those, all by halogens or their atoms, had a stage for which no path to a stable product was found, and the other five were off by 0.8 eV on average (about 80%). These checks, and any counts of repeated searches, are from calculations in our DFT code, another code. The quickest 26 of 28 steps that were searched afresh in both codes had the same sort of outcome, though in one a search found only a part of the path. Their r²SCAN+rVV10 barriers and other energies differed by a mean 0.018 eV (under 2%), and by at most 0.05 eV but for two reaction energies (0.13 and 0.28 eV), whose searches probably found different products. The other 2 weren't compared. RPBE has no dispersion term, so can put a state that dispersion binds, as it does a large adsorbed molecule, far too high. The methods' agreement is therefore also counted without it."}, {"for": ["Sn"], "about": "Plane-wave PAW DFT on slabs in VASP 6.6.1, with no zero-point terms. A learned potential proposed the structures, r²SCAN+rVV10 converged them, and any other method is a single point on those. Where 17 saddles from the same search were set against experiments, mostly for small molecules on silicon and metals, r²SCAN+rVV10's energy from the gas was off by 0.38 eV on average (70% of their mean size), and too low in 16. Against seven measured activation energies of eliminations from silanes, halodisilanes and germanes in the gas, r²SCAN+rVV10 with zero-point terms was off by 0.18 eV on average (8%), and missed our mark on the changes between like reactions (0.28 eV off, or about 100% of their mean size). On those molecules ωB97M-V (7%) and CCSD(T) (5%) met our marks. The highest step of one atom's removal didn't predict the measured activation energies of eight whole etches of Si and SiO₂, and missed our mark. Three of those, all by halogens or their atoms, had a stage for which no path to a stable product was found, and the other five were off by 0.8 eV on average (about 80%). These checks, and any counts of repeated searches, are from calculations in our DFT code, another code. The quickest 26 of 28 steps that were searched afresh in both codes had the same sort of outcome, though in one a search found only a part of the path. Their r²SCAN+rVV10 barriers and other energies differed by a mean 0.018 eV (under 2%), and by at most 0.05 eV but for two reaction energies (0.13 and 0.28 eV), whose searches probably found different products. The other 2 weren't compared. RPBE has no dispersion term, so can put a state that dispersion binds, as it does a large adsorbed molecule, far too high. The methods' agreement is therefore also counted without it. A value “on a cluster” is a hybrid's on the slab, corrected to the named method on a cluster that is cut from it, and so isn't independent of that hybrid's."}], "members": [{"member": "C", "note": "Its own record lists a doubt. A search for the etchant's first reaction there has a record of its own. It's to the lowest product found. The first search's product gives -6.34 eV in r²SCAN+rVV10.", "r²SCAN+rVV10": -6.45, "HSE06-D3(BJ)": -6.33, "rev-vdW-DF2": -6.16, "RPBE": -5.65}, {"member": "Sn", "note": "Its own record lists a doubt. A search for the etchant's first reaction there has a record of its own. It's to the lowest product found. The path's own is -6.84 eV in r²SCAN+rVV10.", "r²SCAN+rVV10": -7.16, "HSE06-D3(BJ)": -6.92, "rev-vdW-DF2": -6.82, "RPBE": -6.2}], "agreement": {"margin": 0.03, "all methods but RPBE": {"on_each_member's_sign": {"agree": 2, "disagree": 0}, "on_each_pair's_order": {"agree": 1, "disagree": 0}}, "all methods": {"on_each_member's_sign": {"agree": 2, "disagree": 0}, "on_each_pair's_order": {"agree": 1, "disagree": 0}}, "HSE06-D3(BJ) against r²SCAN+rVV10": {"on_each_member's_sign": {"agree": 2, "disagree": 0}, "on_each_pair's_order": {"agree": 1, "disagree": 0}, "mean_difference": 0.18, "mean_absolute_difference_as_percent_of_the_mean_size": 2.6, "mean_absolute_difference_in_changes_between_members_as_percent_of_their_mean_size": 16.9}, "rev-vdW-DF2 against r²SCAN+rVV10": {"on_each_member's_sign": {"agree": 2, "disagree": 0}, "on_each_pair's_order": {"agree": 1, "disagree": 0}, "mean_difference": 0.315, "mean_absolute_difference_as_percent_of_the_mean_size": 4.6, "mean_absolute_difference_in_changes_between_members_as_percent_of_their_mean_size": 7.0}, "RPBE against r²SCAN+rVV10": {"on_each_member's_sign": {"agree": 2, "disagree": 0}, "on_each_pair's_order": {"agree": 1, "disagree": 0}, "mean_difference": 0.88, "mean_absolute_difference_as_percent_of_the_mean_size": 12.9, "mean_absolute_difference_in_changes_between_members_as_percent_of_their_mean_size": 22.5}}}]}